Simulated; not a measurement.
{"formula": "K2Ag2HfS4", "space_group": "C222", "property": "Bader charges", "method": {"name": "r²SCAN+rVV10, with Bader's analysis of the density", "program": "our DFT code", "known_error": "In our tests on over 100 crystals, our DFT code's and VASP's mean charges of an element differed by 0.01 e in the median, and by about 0.3 e at most, in perchlorates, where our DFT code's match a calculation with all the electrons."}, "notes": ["A Bader charge is not an oxidation state: in a salt it's usually smaller, and in an alloy it also counts how the atoms share the space.", "Our own script averages the atoms' charges, and gives any maximum of the density on a bond between two like atoms of a non-metal or metalloid to those atoms.", "The values leave out spin–orbit coupling.", "The remaining notes are on the crystal's structure and ground state.", "r²SCAN+rVV10 puts Cu's and Ag's filled d levels too high, so such a compound's gap is typically 0.6 to 1.1 eV too narrow, and can close."], "values": {"mean_charges_e": {"K": 0.85, "Ag": 0.27, "Hf": 2.0, "S": -1.06}, "mean_basin_volumes_Å3": {"K": 22.5, "Ag": 22.2, "Hf": 13.6, "S": 32.1}}, "structure": {"cell": {"a": 5.972, "b": 13.038, "c": 5.945}, "sites": [["K", "4k", 0.25, 0.25, 0.2642], ["Ag", "2a", 0, 0, 0], ["Ag", "2c", 0.5, 0, 0.5], ["Hf", "2b", 0, 0.5, 0], ["S", "8l", 0.2272, 0.3887, 0.7727]], "relaxed_in": "r²SCAN+rVV10", "starting_structure": "a calculated one, made by putting other elements into a structure from the Materials Project or the Crystallography Open Database and relaxing it with the learned potential PET-OMat"}, "ground_state": {"method": "r²SCAN+rVV10", "program": "our DFT code", "energy_above_hull_meV_per_atom": 44, "magnetic_order": "none"}, "run_times": {"this_property": ["Our DFT code, r²SCAN+rVV10 single point with Bader charges (9 atoms, 200 k-points): 36 s on 4 vCPUs (Intel Xeon)."]}}